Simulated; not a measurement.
{"material": "amorphous SiO₂/largely crystalline HfO₂ with an oxide layer of 75% Ta and 25% Ga", "family": "dipole layers between amorphous silica and largely crystalline hafnia", "design": {"dopant": "Ga", "codopant": "Ta", "share": 75}, "added_cations_1e14_per_cm2": {"Ga": 1.81, "Ta": 5.44}, "method": "Learned potentials made this structure. NEP89 quenched the two films, and PET-MAD relaxed them, and then, with every mass set to 25 u, melted the middle of the stack at 5000 K, held it at 3200 K for 4.5 ps, cooled it to 1400 K in 9 ps and then to 100 K, and relaxed it. r²SCAN at 500 eV (PAW, Γ point, dipole correction) then relaxed it for up to 12 steps, towards 0.12 eV/Å. Atoms tagged 0 stayed where the potentials put them, and those tagged 2 moved as one body. The undoped stacks' and crystalline oxides' values were calculated beforehand in the DFT code, with the same PAW files. A threshold shift is the vacuum step of a blank, which is the same stack with a layer of HfO₂, less this stack's.", "check_against_measurements": "This method missed its check: for six elements, differences between mean shifts were 0.32 V off, where 0.25 was allowed and predicting no change gives 0.44. That supports a large change's direction, and not its size. The other quantities are unchecked. No measured shift was compared for Ga.", "limits": "There is no silicon channel, gate metal or fixed charge, and the layer was put at the interface by hand. The potentials have no explicit long-range electrostatics. PET-MAD's energies favour large dipoles more than r²SCAN's do, so it probably exaggerates differences between layers. The slab's free faces can set its gap. The melt's height is fixed by an assumed volume for each oxide, which the added thickness mostly repeats.", "note": "This is one small glass. Its step scatters from glass to glass by 0.6 to 1.2 V, depending on the layer, so only the mean of many is a prediction. A state's shares are as the DFT code divides it among the atoms, and another division would give other shares.", "zero_of_the_shifts": "The blank only adds HfO₂ to HfO₂, which should shift nothing, yet its vacuum step lies 0.26 ± 0.05 V from that of the stack with no layer, for an unknown cause. So the zero of these shifts is unsure by about that much, and those from the blank were mostly more negative than the measured ones. This layer's mean shift is negative from the blank and positive from the stack with no layer, so the calculation doesn't show which way it moves a threshold.", "threshold_shift_of_all_cells_V": {"mean": -0.124, "standard_error": 0.075, "cells": 127, "mean_from_the_stack_with_no_layer": 0.145}, "r2SCAN": {"vacuum_step_hafnia_less_silica_eV": -1.065, "slab_gap_eV": 3.901, "highest_filled_state_shares": {"O": 0.95, "Si": 0.0, "Hf": 0.05, "Ta": 0.0, "Ga": 0.0}, "lowest_empty_state_shares": {"O": 0.36, "Si": 0.01, "Hf": 0.06, "Ta": 0.57, "Ga": 0.01}, "threshold_shift_V": -0.862, "largest_force_left_eV_per_angstrom": 0.116, "dopants": {"Ga": {"effective_coordination_number": 4.38, "oxygen_bond_angstrom": 1.862, "share_of_its_oxygens_on_Si": 0.0, "share_of_its_oxygens_on_Hf": 0.67}, "Ta": {"effective_coordination_number": 4.98, "oxygen_bond_angstrom": 1.935, "share_of_its_oxygens_on_Si": 0.12, "share_of_its_oxygens_on_Hf": 0.6}}, "Si_O_Si_bridges": 46, "oxygens_on_one_Si": 4, "O_O_bonds": 0}, "structure_from_the_learned_potentials": {"cell_angstrom": [10.5, 10.5, 29.0], "elements": "O O O O Si O O Si Si Si O O Si O O O O Si Si O O O O O Si Si O Si O O O O O Si Si Si O Si Si Si Si O O O O O O Si O O O O O O O O O O Si Si Si O O Si O O Si O O O Si O O O O O Hf O O Hf O O O O Hf O O O O O O O Hf O Hf O Hf O O Hf O O Hf Hf Hf Hf O Hf Hf O O Hf O O Hf O O O O O O Hf Hf O Hf O O O O O Hf Hf Hf O O Hf O Hf O O Hf O O O O O O O Ta O O O O O Ta O Ga Ta O O O Ga Ta O O O Ta Ta O O", "tags": "10110100000110001001000101100101011111111000110110010101111011101001000121111222212212211111221112221112111221121212212121112112121222221221122211111111111111111111111111", "positions_angstrom": [[1.855, 6.363, 10.302], [8.428, 9.501, 7.149], [1.227, 2.417, 9.385], [10.398, 6.229, 12.824], [6.46, 1.243, 5.673], [8.641, 7.74, 11.591], [7.334, 5.438, 5.39], [0.918, 10.482, 6.187], [5.293, 10.36, 7.918], [8.407, 6.592, 5.848], [3.147, 2.494, 5.756], [6.47, 6.837, 10.445], [7.298, 8.169, 10.815], [2.041, 4.934, 5.726], [6.105, 4.55, 7.64], [6.341, 0.931, 7.265], [5.104, 10.275, 9.502], [0.314, 2.493, 8.0], [7.405, 8.448, 7.845], [1.933, 9.622, 9.74], [0.814, 1.424, 6.91], [8.409, 8.034, 5.018], [5.873, 8.886, 7.456], [4.552, 5.28, 9.729], [0.693, 5.272, 6.594], [5.173, 10.213, 11.116], [5.454, 1.211, 11.619], [3.574, 0.929, 5.801], [9.287, 2.164, 8.393], [5.395, 2.83, 9.517], [3.861, 0.274, 7.277], [3.738, 9.889, 11.728], [2.281, 0.068, 5.289], [0.533, 9.408, 8.946], [2.472, 6.973, 11.651], [9.269, 6.225, 11.675], [5.417, 5.243, 12.222], [0.565, 6.484, 9.348], [9.07, 1.307, 9.751], [6.788, 4.498, 12.654], [2.195, 9.836, 11.319], [7.872, 6.982, 7.34], [10.147, 10.115, 5.239], [5.003, 0.852, 5.003], [6.342, 9.203, 11.615], [10.446, 7.964, 9.287], [0.218, 3.897, 7.259], [6.33, 2.18, 10.684], [1.51, 0.768, 11.655], [9.927, 5.966, 5.823], [1.153, 6.205, 7.822], [4.026, 7.262, 11.335], [7.592, 0.254, 5.013], [1.745, 8.404, 12.034], [3.555, 4.084, 7.767], [7.497, 1.243, 10.035], [2.394, 5.975, 12.923], [6.972, 3.217, 11.699], [0.913, 2.155, 10.997], [6.264, 4.364, 6.008], [5.114, 6.152, 10.937], [9.917, 10.443, 9.494], [9.871, 5.717, 10.213], [4.898, 4.13, 8.68], [9.789, 2.028, 11.029], [6.743, 2.852, 5.558], [3.355, 4.049, 6.141], [1.742, 5.534, 15.283], [0.94, 9.397, 7.391], [4.732, 4.597, 5.453], [8.635, 9.6, 5.54], [7.661, 8.776, 9.386], [4.528, 9.561, 22.182], [1.323, 6.846, 17.715], [8.455, 4.152, 16.017], [8.514, 4.086, 20.316], [4.647, 5.826, 19.841], [7.297, 0.815, 23.941], [1.999, 9.56, 21.975], [0.757, 2.562, 23.564], [7.297, 7.817, 23.953], [0.406, 9.541, 17.021], [7.297, 4.31, 23.948], [4.854, 4.316, 23.99], [3.53, 2.158, 16.174], [4.853, 7.81, 23.992], [4.532, 2.564, 22.176], [5.917, 0.91, 20.041], [0.443, 1.233, 15.262], [0.825, 4.434, 19.647], [5.786, 9.07, 18.806], [6.191, 6.546, 18.767], [6.002, 2.562, 23.57], [9.775, 9.561, 22.184], [1.715, 6.176, 19.73], [8.027, 8.471, 17.82], [6.954, 2.674, 19.844], [4.855, 0.814, 23.992], [7.248, 6.07, 21.992], [6.0, 9.561, 23.573], [2.203, 8.044, 15.504], [3.092, 0.891, 20.384], [10.036, 8.026, 18.064], [0.752, 6.062, 23.566], [1.966, 2.843, 19.725], [1.307, 9.858, 20.014], [6.894, 6.274, 16.28], [3.414, 7.812, 22.461], [5.996, 6.063, 23.573], [3.306, 5.696, 18.35], [9.928, 2.377, 17.502], [8.661, 7.814, 22.475], [3.322, 4.349, 20.407], [7.247, 9.563, 21.988], [7.781, 5.888, 19.832], [4.531, 6.064, 22.173], [10.109, 4.316, 23.995], [8.124, 1.514, 15.274], [2.05, 7.815, 23.939], [8.444, 1.09, 20.356], [9.777, 6.065, 22.18], [0.652, 7.254, 14.374], [6.609, 0.842, 16.436], [0.592, 7.852, 19.9], [3.417, 4.313, 22.458], [0.66, 1.284, 19.735], [9.732, 9.775, 19.22], [2.004, 2.564, 21.975], [8.259, 7.822, 20.378], [2.05, 4.309, 23.932], [7.576, 9.721, 19.689], [3.419, 0.812, 22.459], [8.665, 4.314, 22.473], [10.11, 0.813, 23.993], [9.78, 2.566, 22.181], [0.755, 9.56, 23.565], [3.436, 7.386, 20.373], [8.667, 0.813, 22.47], [2.05, 0.81, 23.929], [7.728, 0.73, 18.06], [4.352, 10.49, 19.058], [2.001, 6.068, 21.98], [10.108, 7.81, 23.997], [7.252, 2.568, 21.986], [4.429, 7.566, 16.763], [4.421, 4.9, 16.172], [6.629, 4.293, 14.22], [2.628, 9.528, 18.671], [1.652, 4.228, 13.645], [4.78, 0.937, 17.42], [1.451, 3.37, 11.927], [0.357, 9.198, 14.112], [2.829, 3.141, 14.482], [9.823, 7.127, 15.85], [9.588, 2.553, 15.688], [6.572, 3.422, 17.805], [8.733, 5.844, 16.509], [6.16, 4.243, 16.09], [9.112, 6.103, 18.302], [5.488, 2.432, 15.592], [8.109, 5.319, 12.279], [9.565, 1.131, 18.784], [2.862, 6.469, 16.586], [0.024, 3.687, 14.362], [2.983, 0.387, 15.515], [6.331, 9.445, 15.971], [6.251, 7.952, 17.143], [1.281, 10.059, 15.491], [2.654, 2.633, 17.861], [6.038, 4.441, 20.254]]}, "structure_after_r2SCAN": {"cell_angstrom": [10.5, 10.5, 29.0], "elements": "O O O O Si O O Si Si Si O O Si O O O O Si Si O O O O O Si Si O Si O O O O O Si Si Si O Si Si Si Si O O O O O O Si O O O O O O O O O O Si Si Si O O Si O O Si O O O Si O O O O O Hf O O Hf O O O O Hf O O O O O O O Hf O Hf O Hf O O Hf O O Hf Hf Hf Hf O Hf Hf O O Hf O O Hf O O O O O O Hf Hf O Hf O O O O O Hf Hf Hf O O Hf O Hf O O Hf O O O O O O O Ta O O O O O Ta O Ga Ta O O O Ga Ta O O O Ta Ta O O", "tags": "10110100000110001001000101100101011111111000110110010101111011101001000121111222212212211111221112221112111221121212212121112112121222221221122211111111111111111111111111", "positions_angstrom": [[1.892, 6.382, 10.276], [8.428, 9.501, 7.149], [1.232, 2.434, 9.38], [10.462, 6.275, 12.783], [6.46, 1.243, 5.673], [8.669, 7.764, 11.578], [7.334, 5.438, 5.39], [0.918, 10.482, 6.187], [5.293, 10.36, 7.918], [8.407, 6.592, 5.848], [3.147, 2.494, 5.756], [6.507, 6.857, 10.396], [7.326, 8.188, 10.801], [2.041, 4.934, 5.726], [6.105, 4.55, 7.64], [6.341, 0.931, 7.265], [5.117, 10.298, 9.504], [0.314, 2.493, 8.0], [7.405, 8.448, 7.845], [1.964, 9.684, 9.72], [0.814, 1.424, 6.91], [8.409, 8.034, 5.018], [5.873, 8.886, 7.456], [4.578, 5.275, 9.739], [0.693, 5.272, 6.594], [5.199, 10.233, 11.119], [5.498, 1.226, 11.627], [3.574, 0.929, 5.801], [9.287, 2.164, 8.393], [5.374, 2.811, 9.497], [3.861, 0.274, 7.277], [3.759, 9.931, 11.731], [2.281, 0.068, 5.289], [0.555, 9.435, 8.952], [2.519, 7.023, 11.602], [9.313, 6.255, 11.654], [5.459, 5.334, 12.226], [0.591, 6.502, 9.342], [9.084, 1.32, 9.76], [6.823, 4.549, 12.618], [2.22, 9.888, 11.301], [7.872, 6.982, 7.34], [10.147, 10.115, 5.239], [5.003, 0.852, 5.003], [6.363, 9.212, 11.608], [10.491, 7.987, 9.311], [0.218, 3.897, 7.259], [6.338, 2.199, 10.664], [1.535, 0.814, 11.65], [9.927, 5.966, 5.823], [1.153, 6.205, 7.822], [4.067, 7.322, 11.262], [7.592, 0.254, 5.013], [1.774, 8.44, 11.988], [3.555, 4.084, 7.767], [7.511, 1.26, 10.037], [2.464, 6.034, 12.876], [6.961, 3.286, 11.634], [0.925, 2.196, 10.996], [6.264, 4.364, 6.008], [5.15, 6.19, 10.91], [9.933, 10.459, 9.5], [9.898, 5.733, 10.192], [4.898, 4.13, 8.68], [9.802, 2.05, 11.034], [6.743, 2.852, 5.558], [3.355, 4.049, 6.141], [1.798, 5.647, 15.24], [0.94, 9.397, 7.391], [4.732, 4.597, 5.453], [8.635, 9.6, 5.54], [7.686, 8.802, 9.375], [4.568, 9.699, 22.128], [1.38, 6.976, 17.66], [8.462, 4.254, 16.0], [8.562, 4.219, 20.262], [4.7, 5.963, 19.79], [7.336, 0.953, 23.888], [2.038, 9.697, 21.922], [0.796, 2.7, 23.51], [7.336, 7.955, 23.899], [0.422, 9.648, 16.951], [7.336, 4.448, 23.894], [4.893, 4.453, 23.936], [3.567, 2.239, 16.137], [4.893, 7.947, 23.939], [4.572, 2.702, 22.123], [5.956, 1.046, 19.971], [0.436, 1.32, 15.175], [0.88, 4.56, 19.575], [5.831, 9.18, 18.771], [6.246, 6.668, 18.71], [6.041, 2.7, 23.516], [9.815, 9.699, 22.131], [1.778, 6.298, 19.672], [8.069, 8.598, 17.784], [6.994, 2.804, 19.808], [4.894, 0.952, 23.939], [7.287, 6.208, 21.938], [6.04, 9.699, 23.52], [2.24, 8.168, 15.443], [3.137, 1.017, 20.33], [10.074, 8.144, 18.022], [0.791, 6.2, 23.512], [2.01, 2.971, 19.673], [1.354, 9.989, 19.954], [6.944, 6.412, 16.204], [3.453, 7.95, 22.407], [6.036, 6.201, 23.52], [3.367, 5.826, 18.299], [9.966, 2.478, 17.427], [8.7, 7.951, 22.421], [3.358, 4.492, 20.346], [7.286, 9.701, 21.934], [7.833, 6.016, 19.776], [4.57, 6.202, 22.12], [10.148, 4.454, 23.941], [8.141, 1.634, 15.211], [2.09, 7.953, 23.886], [8.489, 1.226, 20.296], [9.816, 6.203, 22.126], [0.7, 7.349, 14.319], [6.647, 0.942, 16.378], [0.657, 7.984, 19.84], [3.456, 4.451, 22.404], [0.7, 1.409, 19.656], [9.781, 9.895, 19.162], [2.043, 2.702, 21.922], [8.312, 7.946, 20.32], [2.09, 4.447, 23.879], [7.616, 9.839, 19.63], [3.458, 0.95, 22.405], [8.704, 4.452, 22.419], [10.149, 0.951, 23.939], [9.819, 2.704, 22.127], [0.795, 9.697, 23.512], [3.492, 7.533, 20.319], [8.706, 0.951, 22.416], [2.089, 0.948, 23.876], [7.781, 0.828, 17.985], [4.4, 10.601, 19.013], [2.04, 6.206, 21.926], [10.147, 7.948, 23.943], [7.292, 2.706, 21.933], [4.469, 7.718, 16.745], [4.487, 5.064, 16.116], [6.697, 4.328, 14.178], [2.668, 9.667, 18.604], [1.687, 4.321, 13.61], [4.816, 1.016, 17.351], [1.462, 3.423, 11.906], [0.388, 9.286, 14.038], [2.856, 3.233, 14.449], [9.865, 7.228, 15.776], [9.609, 2.655, 15.625], [6.592, 3.533, 17.763], [8.774, 5.955, 16.444], [6.204, 4.339, 16.046], [9.153, 6.225, 18.236], [5.51, 2.545, 15.551], [8.159, 5.342, 12.252], [9.599, 1.242, 18.714], [2.918, 6.602, 16.541], [0.049, 3.825, 14.34], [2.992, 0.5, 15.456], [6.403, 9.548, 15.903], [6.305, 8.066, 17.085], [1.296, 10.152, 15.421], [2.699, 2.747, 17.818], [6.088, 4.575, 20.206]]}, "run_times": ["melt and quench of 2 cells with the learned potential PET-MAD, 64 runs (170 atoms): 2,412 to 5,219 s each on 4 vCPUs (AMD EPYC, Intel Xeon).", "r²SCAN relaxation, 128 runs (170 atoms): 120 to 754 s each on 16 vCPUs (AMD EPYC, Intel Xeon).", "HSE06 single point, 4 runs (170 atoms): 473 to 785 s each on 16 vCPUs (AMD EPYC, Intel Xeon)."]}